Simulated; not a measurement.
{"formula": "Pd9Al2Te", "space_group": "P4/mmm", "property": "electric field gradients and quadrupole couplings", "method": {"name": "r²SCAN", "program": "our DFT code", "known_error": "In our tests on 74 crystals, 83 quadrupole couplings of various elements lay typically 10% from the measured ones, and within 25% four times in five, though small ones can be far off."}, "notes": ["The gradients are for atoms at rest. Vzz is the tensor's principal value of largest size. A coupling is the size of eQVzz/h, for the isotope's tabulated quadrupole moment Q (Stone, IAEA, INDC(NDS)-0833, 2021). A site's number counts its element's sites in the structure's order.", "Spin–orbit coupling is left out, which can move the gradients at and beside Te. In our tests it moved some heavy elements' by next to nothing, and Bi's in Bi₂Se₃ by over half."], "caution": "Some of these results are doubtful; see the notes after them.", "structure": {"cell": {"a": 3.941, "c": 11.757}, "sites": [["Pd", "1a", 0, 0, 0], ["Pd", "2e", 0, 0.5, 0.5], ["Pd", "2g", 0, 0, 0.3381], ["Pd", "4i", 0, 0.5, 0.1784], ["Al", "2h", 0.5, 0.5, 0.3433], ["Te", "1c", 0.5, 0.5, 0]], "relaxed_in": "r²SCAN", "starting_structure": "a calculated one from the Alexandria database"}, "values": {"sites": {"Pd1": {"Vzz_1e21_V_per_m2": -9.2, "asymmetry": 0.0, "isotope": "105Pd", "quadrupole_coupling_size_MHz": 147, "highest_NQR_line_MHz": 44.1}, "Pd2": {"Vzz_1e21_V_per_m2": -5.49, "asymmetry": 0.13, "isotope": "105Pd", "quadrupole_coupling_size_MHz": 87.5, "highest_NQR_line_MHz": 26.2}, "Pd3": {"Vzz_1e21_V_per_m2": -4.7, "asymmetry": 0.0, "isotope": "105Pd", "quadrupole_coupling_size_MHz": 75.1, "highest_NQR_line_MHz": 22.5}, "Pd4": {"Vzz_1e21_V_per_m2": -7.41, "asymmetry": 0.03, "isotope": "105Pd", "quadrupole_coupling_size_MHz": 118, "highest_NQR_line_MHz": 35.5}, "Al": {"Vzz_1e21_V_per_m2": -0.12, "asymmetry": 0.0, "Vzz_axis": "along c", "isotope": "27Al", "quadrupole_coupling_size_MHz": 0.439, "highest_NQR_line_MHz": 0.132}, "Te": {"Vzz_1e21_V_per_m2": 11.0, "asymmetry": 0.0}}}, "ground_state": {"method": "r²SCAN", "program": "our DFT code", "energy_above_hull_meV_per_atom": 57, "magnetic_order": "none"}, "notes_on_the_results": {"notes": ["At Al, a coarser mesh of k-points changes the gradient by 7%.", "By Löwdin's projections, Al's p orbital along the axis of Vzz holds 0.68 electrons, and the two across it 0.67 each on average. These counts move charge from anions to cations, so they compare only between sites with like neighbours, and to about 0.03 electron. In our tests an imbalance of under 0.2 electron followed the gradient poorly.", "The gradient at Pd1, Pd2, Pd3 and Pd4 is what is left of large parts that cancel. In our repeats of gradients over 0.3 × 10²¹ V/m² that passed our other checks, our DFT code's and VASP's sizes differed by over a quarter at 3 of 36 sites of Pd and 12 of 55 of Pt.", "At Pd1, Pd2, Pd3, Pd4 and Te, a coarser mesh of k-points may change the gradient by up to a quarter, or by 0.04 × 10²¹ V/m² where it is small."]}, "run_times": {"this_property": ["Our DFT code, r²SCAN single point with electric field gradients (12 atoms, 1,014 k-points): 9 s on 16 vCPUs (AMD EPYC).", "Our DFT code, r²SCAN single point with electric field gradients (12 atoms, 486 k-points): 33 s on 4 vCPUs (Intel Xeon).", "Our DFT code, r²SCAN single point (12 atoms, 486 k-points): 44 s on 4 vCPUs (Intel Xeon).", "Together these used 7.5 vCPU-minutes."]}}